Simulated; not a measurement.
{"formula": "SnS2", "space_group": "P-3m1", "property": "relaxed structure and ground state", "method": {"name": "r²SCAN", "program": "ABINIT 10.8.3", "in_general": "The crystal is relaxed with density functional theory in ABINIT, a plane-wave PAW code, using r²SCAN, a meta-GGA functional, with spin. DFT starts from a learned potential's guess (PET-MAD or PET-OMat) where that lies near the starting structure, and from the starting structure too where the guess goes far. A few collinear magnetic orders are tried wherever a moment survives, and the relaxation keeps the starting symmetry unless such an order lowers it. All this is at 0 K, for perfectly ordered crystals, without zero-point energy, spin–orbit coupling, a Hubbard U or long-range dispersion forces. ABINIT's PAW files are the JTH set, which was made with PBE."}, "values": {"volume_Å3_per_atom": 24.52, "density_g_per_cm3": 4.13, "formation_energy_eV_per_atom": -0.494, "band_gap_eV": 1.88, "least_direct_gap_eV": 2.19, "magnetic_order": "none"}, "structure": {"cell": {"a": 3.677, "c": 6.28}, "sites": [["Sn", "1a", 0, 0, 0], ["S", "2d", "1/3", "2/3", 0.2328]], "relaxed_in": "r²SCAN", "starting_structure": "a measured one from the Crystallography Open Database", "before_relaxation": {"space_group": "P-3m1", "cell": {"a": 3.646, "c": 5.893}, "sites": [["Sn", "1a", 0, 0, 0], ["S", "2d", "1/3", "2/3", 0.2473]]}}, "measured": ["Measured at 294 K: a = 3.646 Å and c = 5.893 Å (Dalton transactions, 2016; COD 7038079). The relaxed volume is 8.4% larger. In the measured cell, the relaxed fractional coordinates put every atom within 0.09 Å of its measured place."], "notes_on_the_results": {"notes": ["Relaxed SnS₂: space group P-3m1, 3 atoms in the primitive cell, 24.52 Å³ per atom, 4.13 g/cm³", "Neighbours: Sn has 6 S at 2.58 Å [SnS₆ octahedron]. S has 3 Sn at 2.58 Å. The shortest Sn–Sn distance is 3.68 Å.", "The strongest bonds, judged by their lengths, form layers, and the shortest contact between those is S–S at 3.97 Å.", "Formation energy: −0.494 eV per atom, from grey Sn (space group Fd-3m) and orthorhombic S₈ (space group Fddd).", "Magnetism: no moments survive from a start with parallel spins.", "Band gap (r²SCAN): 1.88 eV, indirect, from a point near k = (0.15, 0, 0.14) to a point near k = (0, 0.48, 0.33). The least direct gap is 2.19 eV, at a point near k = (0, 0.48, 0.24). Here k is in the reciprocal axes of the conventional cell."]}, "run_times": {"this_calculation": ["The learned potential PET-MAD, first guess at the structure, which DFT may not use (3 atoms): 9 s on 4 vCPUs (Intel Xeon).", "ABINIT, r²SCAN single point (3 atoms, 75 k-points, spin-polarised, light settings): 36 s on 16 vCPUs (AMD EPYC).", "The learned potential PET-OMat, finite-difference Hessian to precondition DFT's relaxation, 2 runs (3 atoms): 7 to 8 s each on 4 vCPUs (AMD EPYC).", "ABINIT, r²SCAN relaxation, 2 runs (3 atoms): 97 s (75 k-points, 4 steps) and 1.9 min (320 k-points, 3 steps) on 16 vCPUs (AMD EPYC).", "ABINIT, r²SCAN single point with band energies (3 atoms, 144 k-points, bands at 158 k-points): 47 s on 16 vCPUs (AMD EPYC).", "Together these used 79 vCPU-minutes."]}}